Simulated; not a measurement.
{"material": "Sc(0001) on HfO₂(101) (tetragonal zirconia structure)", "family": "metal films on ceramics with which they would react", "design": {"metal": "Sc(0001)", "substrate": "t-HfO2(101)"}, "interface": "Sc(0001) on HfO₂(101) (tetragonal zirconia structure)", "metal_structure": "hcp", "model": "A clean film on a clean face, at 0 K. It is strained to a common cell with at least six of its atoms to a layer, and never to a smaller one or a multiple of that, even where the two lattices match, so it usually meets the face at many different sites. The work of adhesion is the work to part them, or twice the metal's surface energy if that is less. The contact angle follows from it by the Young–Dupré equation.", "method": "r²SCAN+rVV10 with PAW at 450 eV, in the DFT code. The learned potential PET-MAD searched for the face's reconstruction and the film's placing, and DFT relaxed the lowest that it found, with the ceramic's lower half held and the film's outer layers rigid. There is no dipole correction. Each material's crystal and surface energy, and an insulator's band edges, were calculated once beforehand, and aren't among this design's timed runs.", "check_against_measurements": {"summary": "This method failed its check. On 45 pairs that would react, changes in the work of adhesion were 1.3 J/m² from those of liquid drops, mostly read at second hand, where 0.45 was allowed and predicting none gives 0.94. Under half of the large changes had the right sign. The drops' works were divided by 0.78, for temperature. A real drop lies on the products of its reaction, while this film lies on the unreacted crystal. The angle was not scored, and the height and any barrier are unchecked.", "properties": {}}, "caution": "Some of these results are doubtful; see the notes after them.", "work_of_adhesion_J_per_m2": 2.17, "work_to_part_J_per_m2": 2.17, "work_to_part_before_sides_relax_J_per_m2": 3.96, "work_to_part_by_PET_MAD_J_per_m2": 1.8, "given_back_as_sides_relax_J_per_m2": {"film": 0.29, "ceramic": 1.5}, "contact_angle_degrees": 63, "metal_surface_energy_J_per_m2": 1.5, "ceramic_surface_energy_mean_of_both_faces_J_per_m2": 1.57, "first_layer_above_highest_ceramic_atom_angstrom": 1.07, "first_layer_to_nearest_ceramic_atom": {"Sc–O": {"least_angstrom": 2.04, "mean_angstrom": 2.13, "film_atoms": 12, "film_atoms_near_the_least": 12, "near_means_within_angstrom": 0.35}, "Sc–Hf": {"least_angstrom": 3.09, "mean_angstrom": 3.22, "film_atoms": 12, "film_atoms_near_the_least": 12, "near_means_within_angstrom": 0.35}}, "in_the_top_angstrom_of_a_cell_of_the_bare_face": "2 O and 2 Hf", "area_angstrom2": 112.1, "film_principal_strains": [0.0347, -0.0531], "angle_as_laid_between_film_shortest_in_plane_bond_and_face_shortest_repeat_degrees": 27.9, "k_mesh": [4, 2, 1], "electron_barrier_with_HSE06_edges_eV": 1.4, "ceramic_HSE06_gap_on_its_mesh_eV": 6.36, "barrier_range_over_the_middle_atoms_eV": 0.77, "barrier_definition": "The bulk's HSE06 conduction edge, lined up on the electrostatic potential at the slab's middle atoms, less the slab's r²SCAN+rVV10 Fermi level. The range is the span of those atoms' line-ups. That span is between single sites of a thin, relaxed slab, and isn't the mean's error. In 173 test designs the innermost atoms alone moved the mean by at most about 0.25 eV.", "bulk_HSE06_and_r2SCAN_edges_seconds_on_16_CPUs": 11, "structure_relaxed_by_PET_MAD": {"cell_angstrom": [[-6.285, 0.0, 0.0], [0.0, -17.843, 0.0], [0.0, 0.0, 28.45]], "elements": ["O", "O", "O", "O", "O", "O", "O", "O", "O", "O", "Hf", "Hf", "Hf", "Hf", "Hf", "Hf", "Hf", "Hf", "Hf", "Hf", "O", "O", "O", "O", "O", "O", "O", "O", "O", "O", "O", "O", "O", "O", "O", "O", "O", "O", "O", "O", "Hf", "Hf", "Hf", "Hf", "Hf", "Hf", "Hf", "Hf", "Hf", "Hf", "O", "O", "O", "O", "O", "O", "O", "O", "O", "O", "O", "O", "O", "O", "O", "O", "O", "O", "O", "O", "Hf", "Hf", "Hf", "Hf", "Hf", "Hf", "Hf", "Hf", "Hf", "Hf", "O", "O", "O", "O", "O", "O", "O", "O", "O", "O", "Sc", "Sc", "Sc", "Sc", "Sc", "Sc", "Sc", "Sc", "Sc", "Sc", "Sc", "Sc", "Sc", "Sc", "Sc", "Sc", "Sc", "Sc", "Sc", "Sc", "Sc", "Sc", "Sc", "Sc", "Sc", "Sc", "Sc", "Sc", "Sc", "Sc", "Sc", "Sc", "Sc", "Sc", "Sc", "Sc", "Sc", "Sc", "Sc", "Sc", "Sc", "Sc", "Sc", "Sc", "Sc", "Sc", "Sc", "Sc"], "positions_angstrom": [[-1.037, -12.677, 5.5], [-1.037, -9.108, 5.5], [-1.037, -5.54, 5.5], [-1.037, -1.971, 5.5], [-1.037, -16.245, 5.5], [-4.501, -14.319, 5.749], [-4.501, -10.75, 5.749], [-4.501, -7.182, 5.749], [-4.501, -3.613, 5.749], [-4.501, -0.045, 5.749], [-2.248, -14.212, 6.448], [-2.248, -10.643, 6.448], [-2.248, -7.074, 6.448], [-2.248, -3.506, 6.448], [-2.248, -17.78, 6.448], [-5.469, -12.555, 6.359], [-5.469, -8.986, 6.359], [-5.469, -5.418, 6.359], [-5.469, -1.849, 6.359], [-5.469, -16.124, 6.359], [-3.081, -12.484, 7.045], [-3.081, -8.916, 7.045], [-3.081, -5.347, 7.045], [-3.081, -1.778, 7.045], [-3.081, -16.053, 7.045], [-0.379, -14.399, 7.266], [-0.379, -10.83, 7.266], [-0.379, -7.262, 7.266], [-0.379, -3.693, 7.266], [-0.379, -0.125, 7.266], [-5.237, -12.607, 8.417], [-5.237, -9.038, 8.417], [-5.237, -5.47, 8.417], [-5.237, -1.901, 8.417], [-5.237, -16.176, 8.417], [-2.503, -14.274, 8.719], [-2.503, -10.706, 8.719], [-2.503, -7.137, 8.719], [-2.503, -3.569, 8.719], [-2.503, 0.0, 8.719], [-0.207, -14.274, 9.303], [-0.207, -10.706, 9.303], [-0.207, -7.137, 9.303], [-0.207, -3.569, 9.303], [-0.207, 0.0, 9.303], [-3.35, -12.49, 9.303], [-3.35, -8.922, 9.303], [-3.35, -5.353, 9.303], [-3.35, -1.784, 9.303], [-3.35, -16.059, 9.303], [-1.027, -12.463, 9.999], [-1.086, -8.903, 10.009], [-1.065, -5.348, 10.091], [-0.966, -1.874, 10.094], [-1.082, -16.064, 9.96], [-4.616, -14.422, 10.205], [-4.576, -10.857, 10.2], [-4.629, -7.235, 10.141], [-4.661, -3.594, 10.227], [-4.647, -0.13, 10.165], [-3.132, -12.68, 11.492], [-3.289, -8.909, 11.408], [-3.362, -5.455, 11.413], [-3.125, -1.795, 11.508], [-3.241, -16.273, 11.479], [-0.461, -14.265, 11.754], [-0.228, -10.564, 11.772], [-0.211, -7.166, 11.914], [-0.065, -4.056, 12.414], [-0.524, -17.828, 11.798], [-4.48, -14.315, 12.23], [-4.389, -10.723, 12.29], [-4.393, -7.206, 12.186], [-4.291, -3.556, 12.28], [-4.659, 0.005, 12.197], [-1.187, -12.321, 12.28], [-1.391, -8.909, 12.284], [-1.481, -5.548, 12.31], [-1.152, -2.14, 12.33], [-1.351, -16.006, 12.266], [-5.29, -12.555, 12.927], [-4.89, -8.866, 13.415], [-4.557, -5.58, 13.731], [-5.382, -1.817, 12.776], [-5.319, -16.058, 13.19], [-2.83, -14.663, 13.467], [-2.45, -10.666, 13.024], [-2.472, -7.249, 13.249], [-2.404, -3.713, 13.109], [-3.586, -0.274, 13.985], [0.162, -4.468, 14.804], [-3.035, -4.224, 15.096], [-1.462, -7.162, 15.19], [0.492, -9.67, 15.135], [-4.441, -7.034, 15.252], [-2.358, -10.611, 15.091], [-2.11, -13.613, 15.202], [-0.119, -16.044, 15.202], [-5.459, -12.631, 15.044], [-3.431, -16.212, 14.867], [-1.917, -18.75, 15.178], [-5.065, -19.354, 14.963], [-1.507, -3.024, 17.597], [-4.662, -3.077, 17.615], [-3.051, -5.978, 17.754], [-1.543, -8.924, 17.743], [0.091, -6.023, 17.682], [-4.654, -8.975, 17.818], [-3.416, -11.958, 17.705], [-1.688, -15.024, 17.768], [-0.316, -11.905, 17.688], [-4.822, -14.851, 17.537], [-3.237, -17.886, 17.783], [-0.043, -17.894, 17.689], [-0.036, -4.084, 20.358], [-3.179, -4.084, 20.358], [-1.608, -7.058, 20.358], [-0.036, -10.032, 20.358], [-4.75, -7.058, 20.358], [-3.179, -10.032, 20.358], [-1.608, -13.006, 20.358], [-0.036, -15.98, 20.358], [-4.75, -13.006, 20.358], [-3.179, -15.98, 20.358], [-1.608, -18.953, 20.358], [-4.75, -18.953, 20.358], [-1.608, -3.093, 22.95], [-4.75, -3.093, 22.95], [-3.179, -6.067, 22.95], [-1.608, -9.041, 22.95], [-0.036, -6.067, 22.95], [-4.75, -9.041, 22.95], [-3.179, -12.014, 22.95], [-1.608, -14.988, 22.95], [-0.036, -12.014, 22.95], [-4.75, -14.988, 22.95], [-3.179, -17.962, 22.95], [-0.036, -17.962, 22.95]]}, "structure_relaxed_by_DFT": {"cell_angstrom": [[-6.285, 0.0, 0.0], [0.0, -17.843, 0.0], [0.0, 0.0, 28.45]], "elements": ["O", "O", "O", "O", "O", "O", "O", "O", "O", "O", "Hf", "Hf", "Hf", "Hf", "Hf", "Hf", "Hf", "Hf", "Hf", "Hf", "O", "O", "O", "O", "O", "O", "O", "O", "O", "O", "O", "O", "O", "O", "O", "O", "O", "O", "O", "O", "Hf", "Hf", "Hf", "Hf", "Hf", "Hf", "Hf", "Hf", "Hf", "Hf", "O", "O", "O", "O", "O", "O", "O", "O", "O", "O", "O", "O", "O", "O", "O", "O", "O", "O", "O", "O", "Hf", "Hf", "Hf", "Hf", "Hf", "Hf", "Hf", "Hf", "Hf", "Hf", "O", "O", "O", "O", "O", "O", "O", "O", "O", "O", "Sc", "Sc", "Sc", "Sc", "Sc", "Sc", "Sc", "Sc", "Sc", "Sc", "Sc", "Sc", "Sc", "Sc", "Sc", "Sc", "Sc", "Sc", "Sc", "Sc", "Sc", "Sc", "Sc", "Sc", "Sc", "Sc", "Sc", "Sc", "Sc", "Sc", "Sc", "Sc", "Sc", "Sc", "Sc", "Sc", "Sc", "Sc", "Sc", "Sc", "Sc", "Sc", "Sc", "Sc", "Sc", "Sc", "Sc", "Sc"], "positions_angstrom": [[-1.037, -12.677, 5.5], [-1.037, -9.108, 5.5], [-1.037, -5.54, 5.5], [-1.037, -1.971, 5.5], [-1.037, -16.245, 5.5], [-4.501, -14.319, 5.749], [-4.501, -10.75, 5.749], [-4.501, -7.182, 5.749], [-4.501, -3.613, 5.749], [-4.501, -0.045, 5.749], [-2.248, -14.212, 6.448], [-2.248, -10.643, 6.448], [-2.248, -7.074, 6.448], [-2.248, -3.506, 6.448], [-2.248, -17.78, 6.448], [-5.469, -12.555, 6.359], [-5.469, -8.986, 6.359], [-5.469, -5.418, 6.359], [-5.469, -1.849, 6.359], [-5.469, -16.124, 6.359], [-3.081, -12.484, 7.045], [-3.081, -8.916, 7.045], [-3.081, -5.347, 7.045], [-3.081, -1.778, 7.045], [-3.081, -16.053, 7.045], [-0.379, -14.399, 7.266], [-0.379, -10.83, 7.266], [-0.379, -7.262, 7.266], [-0.379, -3.693, 7.266], [-0.379, -0.125, 7.266], [-5.237, -12.607, 8.417], [-5.237, -9.038, 8.417], [-5.237, -5.47, 8.417], [-5.237, -1.901, 8.417], [-5.237, -16.176, 8.417], [-2.503, -14.274, 8.719], [-2.503, -10.706, 8.719], [-2.503, -7.137, 8.719], [-2.503, -3.569, 8.719], [-2.503, 0.0, 8.719], [-0.207, -14.274, 9.303], [-0.207, -10.706, 9.303], [-0.207, -7.137, 9.303], [-0.207, -3.569, 9.303], [-0.207, 0.0, 9.303], [-3.35, -12.49, 9.303], [-3.35, -8.922, 9.303], [-3.35, -5.353, 9.303], [-3.35, -1.784, 9.303], [-3.35, -16.059, 9.303], [-1.082, -12.478, 9.84], [-1.07, -8.901, 9.896], [-1.069, -5.374, 10.022], [-1.033, -1.817, 9.925], [-1.12, -16.056, 9.815], [-4.62, -14.437, 10.214], [-4.561, -10.814, 10.175], [-4.632, -7.246, 10.135], [-4.672, -3.631, 10.209], [-4.616, -0.146, 10.099], [-3.153, -12.642, 11.467], [-3.17, -8.863, 11.358], [-3.343, -5.502, 11.397], [-3.141, -1.831, 11.463], [-3.216, -16.334, 11.442], [-0.553, -14.278, 11.606], [-0.315, -10.657, 11.594], [-0.213, -7.177, 11.858], [0.042, -4.202, 12.576], [-0.467, -17.787, 11.586], [-4.527, -14.353, 12.262], [-4.403, -10.829, 12.255], [-4.361, -7.268, 12.197], [-4.273, -3.563, 12.248], [-4.687, -0.028, 12.128], [-1.217, -12.365, 12.322], [-1.299, -8.971, 12.328], [-1.459, -5.578, 12.332], [-1.166, -2.269, 12.218], [-1.337, -16.033, 12.25], [-5.349, -12.58, 12.805], [-5.006, -8.995, 13.195], [-4.499, -5.79, 13.753], [-5.433, -1.857, 12.669], [-5.356, -16.104, 13.075], [-2.856, -14.686, 13.39], [-2.498, -10.633, 12.996], [-2.42, -7.312, 13.235], [-2.419, -3.738, 13.049], [-3.73, -0.305, 13.954], [0.347, -4.595, 14.748], [-2.777, -4.181, 15.073], [-1.333, -7.193, 15.119], [0.633, -9.666, 15.053], [-4.242, -7.014, 15.398], [-2.255, -10.53, 15.022], [-2.362, -13.572, 15.122], [-0.255, -15.952, 15.143], [-5.666, -12.666, 14.973], [-3.565, -16.237, 14.747], [-1.97, -18.72, 14.968], [-5.169, -19.366, 14.884], [-1.304, -2.83, 17.493], [-4.479, -2.992, 17.58], [-2.955, -5.831, 17.792], [-1.57, -8.858, 17.7], [0.144, -5.91, 17.672], [-4.667, -8.874, 17.844], [-3.513, -11.814, 17.594], [-1.675, -14.915, 17.764], [-0.386, -11.81, 17.722], [-4.809, -14.753, 17.436], [-3.177, -17.792, 17.73], [0.026, -17.776, 17.603], [-0.003, -4.051, 20.312], [-3.145, -4.051, 20.312], [-1.574, -7.025, 20.312], [-0.003, -9.999, 20.312], [-4.717, -7.025, 20.312], [-3.145, -9.999, 20.312], [-1.574, -12.973, 20.312], [-0.003, -15.947, 20.312], [-4.717, -12.973, 20.312], [-3.145, -15.947, 20.312], [-1.574, -18.921, 20.312], [-4.717, -18.921, 20.312], [-1.574, -3.06, 22.905], [-4.717, -3.06, 22.905], [-3.145, -6.034, 22.905], [-1.574, -9.008, 22.905], [-0.003, -6.034, 22.905], [-4.717, -9.008, 22.905], [-3.145, -11.982, 22.905], [-1.574, -14.956, 22.905], [-0.003, -11.982, 22.905], [-4.717, -14.956, 22.905], [-3.145, -17.929, 22.905], [-0.003, -17.929, 22.905]]}, "notes_on_the_results": {"warnings": ["The first layer's atoms have moved sideways against one another by 0.7 Å in rms, so that layer has turned or rearranged under the rest of the film, and the results are for that structure. In PET-MAD this placing takes 1.80 J/m² to part, against a median of 1.79 for all 16.", "The ceramic's top, from which the height is taken, is at its highest O, and 0.86 Å above the bare face's. Of the atoms in its outer 1 Å, 7 of 11 O have risen by 0.14 to 1.02 Å, 3 of 10 Hf have risen by 0.17 to 0.18 Å, 2 of 11 O have sunk by 0.10 to 0.19 Å and 1 of 10 Hf has sunk by 0.12 Å. The rest have kept their heights within 0.1 Å.", "By PET-MAD's energies of known phases, these two would react, by 0.34 eV an atom. This is their contact before any new phase has grown."]}, "run_times": ["search of a film's placings with PET-MAD (138 atoms): 236 s on 16 vCPUs (AMD EPYC).", "r²SCAN+rVV10 relaxation of a slab, 6 runs (48 to 138 atoms): 33 to 3,094 s each on 16 vCPUs (AMD EPYC, Intel Xeon).", "r²SCAN+rVV10 levels of a slab (138 atoms): 134 s on 16 vCPUs (AMD EPYC)."]}